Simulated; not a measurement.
{"formula": "CaBi(BO3)2", "space_group": "R-3", "property": "electronic permittivity and Born charges", "method": {"name": "HSE06 perturbation theory, with the ions held, on the structure from r²SCAN, in its magnetic order", "program": "dft", "known_error": "In our tests of HSE06 on 15 magnetic insulators, beside four in which it gave no value or didn't finish, the electronic permittivity was typically 6% from the measured one, and no crystal's mean error was much over 10%, except in two compounds of Eu, whose values were 20 and 51% too high."}, "notes": ["The indices and the reflectance, at normal incidence, hold well below the gap and above the vibrations, and the polarisability is by Clausius and Mossotti's relation. A single permittivity is a mean over directions, and the single index and the reflectance follow from the mean electronic permittivity. The principal indices are listed lowest first, and the birefringence is their spread.", "Tensors have x along a and y in the plane of a and b, and a Born tensor is that of the atom at its site's listed position, with a row for each direction of the field.", "The structure's stability wasn't tested in HSE06.", "The values leave out spin–orbit coupling.", "The remaining notes are on the crystal's structure and ground state.", "r²SCAN can choose the wrong magnetic order, or give one to a crystal that really has none."], "caution": "Some of these results are doubtful; see the notes after them.", "values": {"electronic_permittivity": 4.25, "refractive_index": 2.06, "principal_refractive_indices": [1.816, 2.174, 2.174], "birefringence": 0.358, "reflectance_below_the_gap": 0.12, "electronic_polarisability_Å3_per_formula_unit": 15.1, "electronic_permittivity_tensor": [[4.73, 0, 0], [0, 4.73, 0], [0, 0, 3.3]], "born_charges_e": [{"site": "Ca", "mean": 2.73, "tensor": [[2.45, -0.26, 0], [0.26, 2.45, 0], [0, 0, 3.3]]}, {"site": "Bi", "mean": 4.45, "tensor": [[4.94, -0.42, 0], [0.42, 4.94, 0], [0, 0, 3.48]]}, {"site": "B", "mean": 2.34, "tensor": [[3.27, 1.27, 0], [-1.27, 3.27, 0], [0, 0, 0.49]]}, {"site": "O", "mean": -1.98, "tensor": [[-1.82, 0.19, 0.25], [0.81, -2.82, 0.54], [0.31, 0.19, -1.29]]}]}, "structure": {"cell": {"a": 5.021, "c": 16.737}, "sites": [["Ca", "3a", 0, 0, 0], ["Bi", "3b", 0, 0, 0.5], ["B", "6c", 0, 0, 0.2445], ["O", "18f", 0.0023, 0.2752, 0.246]], "relaxed_in": "r²SCAN", "starting_structure": "a calculated one from the Alexandria database"}, "ground_state": {"method": "r²SCAN", "program": "dft", "energy_above_hull_meV_per_atom": 45, "magnetic_order": "ferromagnetic", "kind_of_order_is_decided_in_this_method": false}, "notes_on_the_results": {"notes": ["Where the gap without exact exchange is narrow or closed, as it is here, HSE06's electronic permittivity can be far off. In our test on PbS, as HSE06 relaxed it, it was 24% too low.", "The remaining notes are on the crystal's structure and ground state.", "The magnetic order is undecided, since a rougher run with opposed spins, which are slight within the atomic spheres, ended near or below parallel spins and wasn't followed up.", "In r²SCAN, a gap as narrow as this crystal's is often half the real one, or less.", "By the formula's charges, its Bi has a partly filled s shell, so in the real crystal those ions may split into two valences, and have no moments. In our tests the lowest forms of BaBiO₃, SrBiO₃ and BiO₂ had two Bi sites and no moments."]}, "run_times": {"this_property": ["HSE06 single point (10 atoms, 81 k-points, spin-polarised): 18 s on 16 vCPUs (Intel Xeon).", "HSE06 DFPT permittivity and Born charges with their ground state (10 atoms, 81 k-points, further k-points of its own for the field's response, spin-polarised): 2.5 min on 32 vCPUs (Intel Xeon).", "Together these used 83 vCPU-minutes."]}}